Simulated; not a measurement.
{"formula": "Ru2SbAs3", "space_group": "Pm", "property": "lattice thermal conductivity", "of": {"temperature_K": 300}, "method": {"name": "the phonons' Boltzmann equation with three-phonon, four-phonon and isotope scattering, and wave-like tunnelling between branches, on forces from r²SCAN", "program": "The DFT code, phono3py 4.13 and FourPhonon 1.3, with our own scripts for the force constants", "known_error": "In our test of r²SCAN near 300 K on 44 crystals that are bonded in three dimensions, it lay typically 13% above single crystals' measured values and 50% above polycrystals', and one in ten was off by a factor of 2."}, "notes": ["Sb and As are ordered here on sites with like surroundings, over which a real sample may mix them at random. The conductivity is the ordered model's. Scattering by disorder is left out, so the disordered alloy's may be several times lower, above all where it mixes unlike masses.", "The conductivity is a mean over directions, for the perfect lattice as it is at 0 K, whether or not that survives to this temperature.", "The force constants were fitted to the forces in 244 randomly displaced supercells, with Born charges found by perturbation theory with r²SCAN.", "The strongest bonds set the cubic forces' share, which says little of a loosely held atom.", "The carriers' medians are weighted by the heat that each mode carries, and that of the free path needn't be the product of the other two. These medians follow whichever modes still carry the heat, so more scattering can raise them.", "Branches are counted from the lowest at each wavevector.", "The phonons' mesh has 2,079 wavevectors, and a listed mode's share of the heat is that of all its equivalent wavevectors together. The modes nearest Γ also stand for the longer waves that the mesh misses, so their shares, and those of the lowest frequencies, depend on the mesh.", "The grains' walls are taken to scatter every phonon. The values by axis within one grain include tunnelling.", "An element's sites are numbered in the order in which the structure lists them.", "Wavevectors q are in the reciprocal axes of the conventional cell.", "The values leave out spin–orbit coupling."], "caution": "The crystal's structure or ground state is in some doubt; see the notes after the results.", "structure": {"cell": {"a": 5.574, "b": 3.062, "c": 6.343, "beta": 91.31}, "sites": [["Ru", "1a", 0, 0, 0], ["Ru", "1b", 0.4808, 0.5, 0.5174], ["Sb", "1a", 0.8241, 0, 0.3741], ["As", "1a", 0.1773, 0, 0.6515], ["As", "1b", 0.3205, 0.5, 0.1421], ["As", "1b", 0.6666, 0.5, 0.8766]], "relaxed_in": "r²SCAN", "starting_structure": "a calculated one from the Open Quantum Materials Database"}, "values": {"conductivity_W_per_m_K": 22, "conductivity_by_axis_W_per_m_K": {"a": 20, "b": 25, "c": 20}, "principal_conductivities_W_per_m_K": [18, 22, 25], "isotopically_pure_conductivity_W_per_m_K": 23, "conductivity_in_100_nm_grains_W_per_m_K": 13, "conductivity_by_axis_within_one_100_nm_grain_W_per_m_K": {"a": 11, "b": 16, "c": 12}, "frequency_below_which_heat_is_carried_in_100_nm_grains_cm-1": {"50%": 122, "90%": 198}, "percent_of_heat_by_the_lowest_three_branches_in_100_nm_grains": 54, "lattice_thermal_diffusivity_mm2_per_s": 10, "isochoric_heat_capacity_MJ_per_m3_K": 2.13, "heat_carriers": {"median_free_path_nm": 48, "median_speed_km_per_s": 2.6, "median_lifetime_ps": 19, "percent_of_heat_capacity_that_carries_half_the_heat": 3.4}, "frequency_below_which_heat_is_carried_cm-1": {"50%": 95, "90%": 189}, "percent_of_heat_by_frequency_cm-1": {"0 to 25": 5, "25 to 50": 16, "50 to 75": 16, "75 to 100": 16, "100 to 125": 12, "125 to 150": 10, "150 to 175": 9, "175 to 200": 10, "200 to 225": 4, "over 225": 2}, "percent_of_heat_by_branch": {"1": 23, "2": 19, "3": 25, "4": 7, "5": 3, "6": 4, "7 to 18": 19}, "modes_that_carry_the_most_heat": [{"branch": 3, "at": "q = (1/11, 0, 0)", "equivalent_wavevectors": 2, "frequency_cm-1": 32, "speed_km_per_s": 5.8, "lifetime_ps": 160, "percent_of_heat": 1.7}, {"branch": 1, "at": "q = (0, 1/21, 0)", "equivalent_wavevectors": 2, "frequency_cm-1": 16, "speed_km_per_s": 3.0, "lifetime_ps": 520, "percent_of_heat": 1.3}, {"branch": 1, "at": "q = (0, 0, 1/9)", "equivalent_wavevectors": 2, "frequency_cm-1": 17, "speed_km_per_s": 2.9, "lifetime_ps": 360, "percent_of_heat": 1.0}, {"branch": 3, "at": "q = (0, 1/21, 1/9)", "equivalent_wavevectors": 4, "frequency_cm-1": 43, "speed_km_per_s": 5.6, "lifetime_ps": 59, "percent_of_heat": 1.0}, {"branch": 3, "at": "q = (0, 1/21, 0)", "equivalent_wavevectors": 2, "frequency_cm-1": 29, "speed_km_per_s": 5.0, "lifetime_ps": 130, "percent_of_heat": 1.0}, {"branch": 3, "at": "q = (1/11, 1/21, 0)", "equivalent_wavevectors": 4, "frequency_cm-1": 45, "speed_km_per_s": 5.8, "lifetime_ps": 46, "percent_of_heat": 0.8}, {"branch": 1, "at": "q = (1/11, 1/21, 0)", "equivalent_wavevectors": 4, "frequency_cm-1": 23, "speed_km_per_s": 3.2, "lifetime_ps": 150, "percent_of_heat": 0.8}, {"branch": 3, "at": "q = (1/11, 1/21, −1/9)", "equivalent_wavevectors": 4, "frequency_cm-1": 57, "speed_km_per_s": 5.9, "lifetime_ps": 43, "percent_of_heat": 0.7}], "heat_capacity_weighted_anharmonic_linewidth_percent_of_frequency": 0.31, "cubic_forces_at_classical_thermal_displacements_percent_of_harmonic": 13, "four_phonon_percent_of_heat_carrying_phonons_scattering": 5, "tunnelling_percent_of_conductivity": 0}, "ground_state": {"method": "r²SCAN", "program": "dft", "energy_above_hull_meV_per_atom": 41, "magnetic_order": "none"}, "notes_on_the_results": {"notes": ["The direction of the lowest principal value lies 41° from the normal to a and b.", "The conductivity would be 8% higher without four-phonon scattering, and 3% lower in the relaxation-time approximation.", "Our own correction for the longest sound waves, which phono3py's mesh samples poorly, gives 7% of the conductivity.", "By the fitted force constants, the lowest optical mode at Γ is 111 cm⁻¹, moving the atoms mostly along b, with 65% of its kinetic energy on Sb and 29% on As (18% on As3 and 11% on As2); and the lowest mode of the waves that double the cell, at q = (0, 0, 1/2), is 70 cm⁻¹, moving the atoms mostly along b, with 56% of its kinetic energy on Sb, 23% on Ru (22% on Ru2) and 21% on As (16% on As1). A mode can be low because its atoms are heavy, so these shares needn't show which atom is held most loosely.", "A separate calculation of its harmonic spectrum, by frozen waves, found no imaginary mode at its own wavevectors.", "The remaining notes are on the crystal's structure and ground state.", "In r²SCAN, a gap as narrow as this crystal's is often half the real one, or less."]}, "run_times": {"this_property": ["Drawing of randomly displaced supercells: 1 s on 4 vCPUs (AMD EPYC).", "r²SCAN single point, 216 runs: from 8 s (18 atoms, 60 k-points) to 72 s (30 atoms, 45 k-points) on 16 vCPUs, summing to 62 min.", "r²SCAN single point, 32 runs (18 atoms, 48 k-points): 28 to 44 s each on 4 vCPUs (Intel Xeon), summing to 20 min.", "r²SCAN DFPT permittivity and Born charges with their ground state (6 atoms, 336 k-points, further k-points of its own for the field's response): 40 s on 16 vCPUs (Intel Xeon).", "phono3py and FourPhonon, phonon Boltzmann transport with three-phonon scattering and randomly sampled four-phonon processes, after a fit of force constants to given forces (6 atoms, 2,079 three-phonon q-points): 3.2 min on 16 vCPUs (AMD EPYC).", "Together these used 19 vCPU-hours."]}}